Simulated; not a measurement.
{"step": "SiF2CH3* → SiFCH3* + F*", "face": "Pt(111)", "about": "Part of a network of reactions for the thermal atomic layer deposition of Pt on itself. The slab was cut from the crystal at rev-vdW-DF2's lattice (a = 3.954 Å), and is 6.8 Å thick, with its lowest 50% of atoms held. In rev-vdW-DF2's tests of this slab with Cl, CO and an adatom, a finer k-mesh than the energies' moved an energy of adsorption by up to 0.02 eV (1.5%), a wider cell (where the site was the same) by 0.03 eV (1.7%), and more held layers by 0.04 eV (2.7%), where the percentages are of those energies' mean size.", "method": "Plane-wave PAW DFT in our DFT code. rev-vdW-DF2 made the structures and vibrations, from starts that learned potentials proposed, and r²SCAN+rVV10, optB88-vdW and RPBE are single points on those structures. optB88-vdW is close kin to rev-vdW-DF2, so their agreement shows little, and RPBE has no dispersion, so it binds large fragments too weakly. A star marks what is adsorbed. Each fragment is alone in its cell on a clean face, where a film that grows is crowded and rough. Energies are electronic, with no zero-point energy unless they say so. The slab is Pt76, with its lowest 38 atoms held, in a cell of 1.29 nm² by 25 Å, with a dipole correction. Its k-mesh is 2×2 shifted for structures and 3×3 shifted for energies, which are extrapolated from a Gaussian smearing of 0.2 eV. Each energy had a search for lower electronic states. rev-vdW-DF2's also tested for a magnet, and the other methods have spin only where it found one. Wavenumbers are with the slab held still, so by the reduced mass the stretch of a bond to one of its atoms is too low, by up to about half where that atom is much the lighter. Reactants and products are each at their lowest found, and apart, from runs that aren't among those timed here. Atoms count as bonded within 1.22 times the sum of their covalent radii plus 0.1 Å, and hollows of different stacking aren't told apart.", "search": "The learned potential PET-MAD began 18 scans and 40 guesses with the bonds half made, and refined the lowest, which it also tried at 24 other places. Another learned potential climbed from 32 copies of the lowest tops. DFT tried 4 of the lowest paths, and a lower one may exist. Moves between sites and conformers are taken to be faster than the step. One calculator jumped between all these structures, which is the likely cause of any warning on its trajectory's energy.", "known_errors": ["Against 15 barriers of small molecules on Ru, Rh, Ir and NiAl, derived from measurements (three are those of functionals that match molecular beams, one of them RPBE), the mean absolute error was 0.41 eV (46% of the mean size) in rev-vdW-DF2, 0.50 (55%) in r²SCAN+rVV10, 0.35 (39%) in optB88-vdW and 0.16 (18%) in RPBE. On average rev-vdW-DF2 put the 7 from the gas 0.56 eV (77%) too low, the 5 splittings on the surface 0.29 eV (31%) too low and the 3 recombinations 0.28 eV (22%) too high. In rev-vdW-DF2, 29 differences between them of over 0.2 eV (0.87 on average) were 58% off, and 86% had the right sign. So rev-vdW-DF2 missed our pass mark (0.2 eV and 25%, with differences under 50% off and 85% right in sign). RPBE met it. Trends between faces are barely tested. No measured case had a halogen, a precursor or a large ligand, or was on Mo or a silicide.", "A random 162 steps were searched again on PET-MAD alone, about three times as hard and from another seed. In rev-vdW-DF2 its top was over 0.1 eV lower (about 14% of a typical barrier) in 24, and that much higher in 11. Only 10 of the lower ones were converged saddles that lead to the products, and those were at most 0.5 eV lower.", "As a test of the program alone, VASP made r²SCAN+rVV10 single points on the same structures for 1099 steps of smaller fragments without spin. Its barriers differed from our DFT code's by a mean 0.004 eV (0.6% of their mean size), and by at most 0.03."], "outcome": "The top is a saddle that was converged on DFT's forces, with a negative curvature along its mode. DFT relaxations from its two sides gave the structures before and after it. Those could stop at 0.05 eV/Å, so either may be a shelf and no true minimum.", "top_above_the_reactants_eV": {"rev-vdW-DF2": 1.61, "r²SCAN+rVV10": 1.64, "optB88-vdW": 1.68, "RPBE": 1.76, "range": "0.15 eV, 9% of their mean size (0.07 eV without RPBE)"}, "reaction_energy_eV": {"rev-vdW-DF2": 1.49, "r²SCAN+rVV10": 1.46, "optB88-vdW": 1.58, "RPBE": 1.56, "range": "0.12 eV, 8% of their mean size (0.12 eV without RPBE)", "signs": "agree"}, "rates": {"about": "By transition-state theory, at kT/h over the highest in free energy of the top and the two sides, with no tunnelling, diffusion or count of equivalent paths. Where two fragments meet, a constant is per site, and is to be multiplied by both coverages. The adsorbate's atoms vibrate harmonically on a rigid slab, with imaginary modes and those under 50 cm⁻¹ raised to that, which understates the entropy of what is loosely bound.", "°C": [200, 300, 400], "forward": {"rev-vdW-DF2_zero_point_change_to_the_top_eV": -0.05, "rev-vdW-DF2_prefactor_over_the_top_at_300_°C_per_s": "3.2e+12", "log10_rate_constant_per_s": {"rev-vdW-DF2": [-4.2, -1.2, 0.9], "r²SCAN+rVV10": [-4.5, -1.5, 0.6], "optB88-vdW": [-4.9, -1.8, 0.3], "RPBE": [-5.7, -2.5, -0.2], "range": [1.5, 1.3, 1.1], "range_without_RPBE": [0.7, 0.6, 0.6]}}, "backward": {"rev-vdW-DF2_zero_point_change_to_the_top_eV": -0.01, "rev-vdW-DF2_prefactor_over_the_top_at_300_°C_per_s": "1.9e+12", "log10_rate_constant_per_s": {"rev-vdW-DF2": [11.1, 11.3, 11.5], "r²SCAN+rVV10": [10.5, 10.8, 11.0], "optB88-vdW": [11.2, 11.4, 11.6], "RPBE": [10.3, 10.6, 10.9], "range": [0.9, 0.8, 0.7], "range_without_RPBE": [0.7, 0.6, 0.6]}}}, "in_rev-vdW-DF2": {"apart": {"SiF2CH3*": "Si to 1 Pt", "SiFCH3*": "Si to 2 Pt", "F*": "F to 1 Pt"}, "along_the_path": {"before": {"eV_against_the_top_on_the_structures_mesh": -1.61, "parting_Si5–F6_Å": 1.61, "bonded": "Si to 1 Pt"}, "top": {"eV_against_the_top_on_the_structures_mesh": 0.0, "parting_Si5–F6_Å": 2.57, "bonded": "Si to 3 Pt; F to 1 Pt"}, "after": {"eV_against_the_top_on_the_structures_mesh": -0.19, "parting_Si5–F6_Å": 3.67, "bonded": "Si to 2 Pt; F to 1 Pt"}}, "at_the_top": {"bonds_to_the_slab_Å": {"Si5–Pt(s)": [2.37, 2.44, 2.68], "F6–Pt(s)": [2.06]}, "own_bonds_Å": {"C1–H2": 1.1, "C1–H3": 1.1, "C1–H4": 1.1, "C1–Si5": 1.87, "Si5–F7": 1.62}, "bader_charge_e": 0.35, "bader_charges_e": {"C1": -0.7, "H2": 0.06, "H3": 0.04, "H4": 0.04, "Si5": 2.35, "F6": -0.61, "F7": -0.84}, "work_function_eV": {"clean": 5.95, "with_it": 5.96}, "d_band_centre_of_the_bonded_atoms_when_clean_eV": -2.18, "largest_move_of_a_slab_atom_Å": 0.2, "wavenumbers_cm-1": "138i 69 89 103 131 138 146 196 209 322 386 676 744 762 817 1213 1367 1381 2934 3022 3035", "structure_Å": "C1 0.00 0.00 3.12; H2 -0.62 0.30 3.98; H3 1.03 -0.19 3.45; H4 -0.41 -0.92 2.68; Si5 0.04 1.45 1.93; F6 -2.49 1.04 2.06; F7 0.24 2.69 2.94; Pt(s) 1.76 1.40 0.20; Pt(s) -0.46 -0.30 -0.03; Pt(s) -0.81 2.55 0.02; Pt(s) -3.05 0.85 0.08"}}, "run_times": ["a search for a fragment's poses with the learned potential PET-MAD (83 atoms): 527 s on 16 vCPUs (Intel Xeon).", "a search for a step's saddles with the learned potential PET-MAD (83 atoms): 1,139 s on 16 vCPUs (AMD EPYC).", "rev-vdW-DF2 search for a saddle and its ends in our DFT code, with the learned potential PET-MAD choosing the steps, 2 runs (83 atoms): 1,185 to 1,498 s each on 16 vCPUs (AMD EPYC, Intel Xeon).", "rev-vdW-DF2 relaxation of a slab in our DFT code (76 atoms): 85 s on 16 vCPUs (Intel Xeon).", "rev-vdW-DF2 single point on a slab in our DFT code, with a search for lower electronic states, 3 runs (76 to 83 atoms): 26 to 661 s each on 16 vCPUs (AMD EPYC, Intel Xeon).", "r²SCAN+rVV10 single point on a slab in our DFT code, with a search for lower electronic states, 2 runs (76 to 83 atoms): 201 to 244 s each on 16 vCPUs (AMD EPYC).", "optB88-vdW single point on a slab in our DFT code, with a search for lower electronic states, 2 runs (76 to 83 atoms): 106 to 201 s each on 16 vCPUs (AMD EPYC, Intel Xeon).", "RPBE single point on a slab in our DFT code, with a search for lower electronic states, 2 runs (76 to 83 atoms): 88 to 277 s each on 16 vCPUs (Intel Xeon).", "searches for saddles and their ends with a learned potential, and not DFT (83 atoms): 14 s on one shared H100.", "rev-vdW-DF2 force constants of an adsorbate by finite differences in our DFT code, 2 runs (83 atoms): 551 to 712 s each on 16 vCPUs (AMD EPYC, Intel Xeon)."]}